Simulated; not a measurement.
{"series": "Loss of X from In(OEt)X2 as a radical, in the gas", "what_changes": "the ligand X", "about": "These values are gathered from the members' own records, and the series may have further members that aren't given here. A pair of members is compared in the methods that have both. The methods disagree on it if two put it in opposite orders, each by more than any stated margin, and it's otherwise too close to tell if one is within that margin. Signs are counted likewise. A percentage is null where the mean size is within the margin. Agreement between methods doesn't show that they're right.", "quantities": [{"quantity": "the reaction's enthalpy at 298 K, in kJ/mol", "methods_and_checks": ["Single points, in Gaussian bases, on PBE0-D3(BJ) structures, with shared vibrational and spin–orbit terms. CCSD(T) is in a triple-zeta basis, with MP2's correction to quadruple zeta. A member may never have been made. The check that follows covers only the members that are marked as within it. On 36 measured main-group bond enthalpies (nearly all to H, halogens or alkyls, and none of them to Ga or In), ωB97M-V is off by a mean of 10 kJ/mol (3.1%), and passes the marks that were set beforehand."], "members": [{"member": "InH2(OEt) (X = H)", "ωB97M-V": 295.5, "PBE0-D3(BJ)": 277.8, "r²SCAN-D4": 277.4, "ωB97M(2)": 292.7, "CCSD(T)": 293.6}, {"member": "InCl2(OEt) (X = Cl)", "ωB97M-V": 367.3, "PBE0-D3(BJ)": 355.2, "r²SCAN-D4": 353.8, "ωB97M(2)": 365.5, "CCSD(T)": 359.9}], "agreement": {"margin": 4.0, "all methods": {"on_each_member's_sign": {"agree": 2, "disagree": 0}, "on_each_pair's_order": {"agree": 1, "disagree": 0}}, "PBE0-D3(BJ) against ωB97M-V": {"on_each_member's_sign": {"agree": 2, "disagree": 0}, "on_each_pair's_order": {"agree": 1, "disagree": 0}, "mean_difference": -14.9, "mean_absolute_difference_as_percent_of_the_mean_size": 4.5, "mean_absolute_difference_in_changes_between_members_as_percent_of_their_mean_size": 7.8}, "r²SCAN-D4 against ωB97M-V": {"on_each_member's_sign": {"agree": 2, "disagree": 0}, "on_each_pair's_order": {"agree": 1, "disagree": 0}, "mean_difference": -15.8, "mean_absolute_difference_as_percent_of_the_mean_size": 4.8, "mean_absolute_difference_in_changes_between_members_as_percent_of_their_mean_size": 6.4}, "ωB97M(2) against ωB97M-V": {"on_each_member's_sign": {"agree": 2, "disagree": 0}, "on_each_pair's_order": {"agree": 1, "disagree": 0}, "mean_difference": -2.3, "mean_absolute_difference_as_percent_of_the_mean_size": 0.7, "mean_absolute_difference_in_changes_between_members_as_percent_of_their_mean_size": 1.4}, "CCSD(T) against ωB97M-V": {"on_each_member's_sign": {"agree": 2, "disagree": 0}, "on_each_pair's_order": {"agree": 1, "disagree": 0}, "mean_difference": -4.65, "mean_absolute_difference_as_percent_of_the_mean_size": 1.4, "mean_absolute_difference_in_changes_between_members_as_percent_of_their_mean_size": 7.7}}}, {"quantity": "the length of the bond that breaks, in Å", "methods_and_checks": ["Relaxed in PBE0-D3(BJ), in the DFT code. On 33 measured gas-phase bond lengths, PBE0-D3(BJ) is off by a mean of 0.009 Å (0.5%), and passes the marks that were set beforehand."], "members": [{"member": "InH2(OEt) (X = H)", "PBE0-D3(BJ)": 1.715}, {"member": "InCl2(OEt) (X = Cl)", "PBE0-D3(BJ)": 2.312}]}]}